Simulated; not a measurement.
{"formula": "CuScO2", "space_group": "R-3m", "property": "point defect", "of": {"defect": "Mg on Cu's site"}, "method": {"name": "HSE06 supercell at one k-point, with the atoms held where r²SCAN left them after a search in PBEsol, and corrected for its size", "program": "VASP 6.6.1, with our DFT code for the band gap and the permittivities, and pydefect 0.10.1 for the correction", "known_error": "Twenty donors' levels were 0.13 eV from measured ones on average, but the eight deeper than 0.1 eV were 0.3 off and the worst 1.2."}, "notes": ["Charges from +1 to −1 were calculated, in a supercell of 60 atoms whose images lie 9.6 Å apart. There, at one mean-value k-point, away from Γ, VASP relaxed seven defect structures with PBEsol, and then, with r²SCAN, the best at each charge that the defect held. A relaxation stops, often at its first step in the second functional, once it is predicted to gain under 4 meV more in the first or 8 meV in the second, and that gain is counted. One that runs out of steps may have up to 50 meV left. The size correction (after Kumagai and Oba) uses a static permittivity of 8.0 to 14.8 by axis.", "Only the nearest neighbours are listed, so longer bonds may be left out.", "The remaining notes are on the crystal's structure and ground state.", "r²SCAN binds monovalent Cu in oxides too weakly against divalent Cu and the metal, by about 0.1 eV for each Cu atom in our test against measurement. So it makes Cu₂O unstable against CuO and Cu, though the real one is stable.", "r²SCAN puts Cu's and Ag's filled d levels too high, so such a compound's gap is typically 0.8 to 1.5 eV too narrow, and can close."], "caution": "Some of these results are doubtful; see the notes after them.", "structure": {"cell": {"a": 3.216, "c": 17.031}, "sites": [["Cu", "3a", 0, 0, 0], ["Sc", "3b", 0, 0, 0.5], ["O", "6c", 0, 0, 0.107]], "relaxed_in": "r²SCAN", "starting_structure": "a measured one from the Crystallography Open Database"}, "values": {"host_band_gap_eV": 3.6, "stable_charges": [1, 0, -1], "transition_levels": [{"charges": "+1/0", "above_valence_band_eV": 2.59, "below_conduction_band_eV": 1.01}, {"charges": "0/-1", "above_valence_band_eV": 3.01, "below_conduction_band_eV": 0.59}]}, "ground_state": {"method": "r²SCAN", "program": "our DFT code", "energy_above_hull_meV_per_atom": 12, "magnetic_order": "none"}, "notes_on_the_results": {"notes": ["VASP then ran HSE06 on three of the defect's structures and on the perfect cell, with the atoms held. Those are the states that were stable in r²SCAN or might become so, and the hybrid hasn't tested any other charge. The valence-band top is the perfect cell's highest level, moved by r²SCAN's step from its k-point to the true top, and the gap of 3.6 eV is HSE06's by our DFT code.", "As the Fermi level rises through the gap, the defect's charge goes from +1 to 0, then −1. (+1/0) lies 2.59 eV above the valence-band top and 1.01 eV below the conduction-band bottom. (0/−1) lies 3.01 eV above the valence-band top and 0.59 eV below the conduction-band bottom.", "Counting from the valence-band top, the study from r²SCAN's energies, in the same gap, has (+1/0) at 2.58 eV; (0/−1) at 2.82 eV.", "At a charge of +1, it has 2 O at 1.87 Å, where Cu had 2 O at 1.82 Å. At a charge of 0, with one unpaired electron and 48% of the atoms' spin on two Cu and one Mg, it has 2 O at 1.90 Å, where Cu had 2 O at 1.82 Å, and lies 0.3 Å off the site. At a charge of −1, it has 2 O at 1.91 Å, where Cu had 2 O at 1.82 Å.", "HSE06 often makes so wide a gap too narrow, by a few tenths of an eV or, in the widest, by over 2 eV, so levels may lie further from one edge or both than is given, and one just inside the true gap may be missed."]}, "run_times": {"this_property": ["Our DFT code, r²SCAN single point (4 atoms, 196 k-points): 3 s on 4 vCPUs (AMD EPYC).", "Our DFT code, HSE06 single point with band energies, 2 runs (4 atoms, 196 k-points): 7 s (bands at 1 k-point) and 23 s (bands at 3 k-points) on 16 vCPUs (AMD EPYC).", "Our DFT code, r²SCAN single point with band energies (4 atoms, 432 k-points, bands at 4 k-points): 3 s on 4 vCPUs (AMD EPYC).", "Our DFT code, r²SCAN DFPT Γ-point phonons, permittivity and Born charges with their ground state (4 atoms, 338 k-points, further k-points of its own for the field's response): 13 s on 4 vCPUs (AMD EPYC).", "pydefect, finite-size charge corrections, 8 runs: 2 s each on 4 vCPUs, summing to 16 s.", "Its runs, timed or not, include those on the perfect crystal, and the semilocal search for the defect's structures."]}}